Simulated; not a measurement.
{"formula": "MgSc2VO6", "space_group": "P1", "property": "electronic permittivity and Born charges", "method": {"name": "HSE06 perturbation theory, with the ions held, on the structure from r²SCAN+U (U = 1 eV on V), in its magnetic order", "program": "dft", "known_error": "In our tests of HSE06 on 15 magnetic insulators, beside four in which it gave no value or didn't finish, the electronic permittivity was typically 6% from the measured one, and no crystal's mean error was much over 10%, except in two compounds of Eu, whose values were 20 and 51% too high."}, "notes": ["The indices and the reflectance, at normal incidence, hold well below the gap and above the vibrations, and the polarisability is by Clausius and Mossotti's relation. A single permittivity is a mean over directions, and the single index and the reflectance follow from the mean electronic permittivity. The principal indices are listed lowest first, and the birefringence is their spread.", "Tensors have x along a and y in the plane of a and b, and a Born tensor is that of the atom at its site's listed position, with a row for each direction of the field. An element's sites are numbered in the structure's order.", "The structure's stability wasn't tested in HSE06.", "The remaining notes are on the crystal's structure and ground state.", "r²SCAN+U can choose the wrong magnetic order, or give one to a crystal that really has none.", "A U can give moments to a compound with one d electron that really has none, as it does the metal SrVO₃, and VO₂, whose ions really pair."], "caution": "Some of these results are doubtful; see the notes after them.", "values": {"electronic_permittivity": 4.3, "refractive_index": 2.07, "principal_refractive_indices": [2.029, 2.064, 2.126], "birefringence": 0.097, "reflectance_below_the_gap": 0.122, "electronic_polarisability_Å3_per_formula_unit": 13.5, "electronic_permittivity_tensor": [[4.48, -0.04, -0.11], [-0.04, 4.27, 0.02], [-0.11, 0.02, 4.15]], "born_charges_e": [{"site": "Mg", "mean": 2.37, "tensor": [[2.39, -0.32, -0.09], [0.22, 2.29, -0.01], [-0.05, 0.02, 2.42]]}, {"site": "Sc1", "mean": 3.99, "tensor": [[3.82, 0.19, -0.07], [-0.31, 3.65, 0.04], [0.03, 0.03, 4.5]]}, {"site": "Sc2", "mean": 3.74, "tensor": [[4.29, 0.25, 0], [-0.26, 4.2, 0.05], [-0.14, 0.05, 2.72]]}, {"site": "V", "mean": 4.67, "tensor": [[5.32, -0.35, -0.45], [0.22, 4.41, -0.01], [-0.5, -0.01, 4.29]]}, {"site": "O1", "mean": -2.51, "tensor": [[-2.53, 0.42, -0.8], [0.43, -2.78, 0.51], [-0.94, 0.49, -2.21]]}, {"site": "O2", "mean": -2.48, "tensor": [[-2.98, -0.4, 0.25], [-0.45, -1.97, -0.29], [0.3, -0.32, -2.5]]}, {"site": "O3", "mean": -2.47, "tensor": [[-2.51, -0.34, 0.09], [-0.35, -2.68, -0.81], [0.14, -1.01, -2.21]]}, {"site": "O4", "mean": -2.36, "tensor": [[-1.78, -0.12, -0.3], [-0.22, -2.86, 0.09], [-0.36, 0.12, -2.44]]}, {"site": "O5", "mean": -2.37, "tensor": [[-2.52, 0.62, 0.31], [0.59, -2.22, 0.15], [0.3, 0.24, -2.37]]}, {"site": "O6", "mean": -2.58, "tensor": [[-3.51, 0.06, 1.06], [0.12, -2.04, 0.28], [1.22, 0.38, -2.2]]}]}, "structure": {"cell": {"a": 5.155, "b": 5.207, "c": 5.49, "alpha": 90.91, "beta": 117.41, "gamma": 119.74}, "sites": [["Mg", "1a", 0, 0, 0], ["Sc", "1a", 0.5709, 0.2808, 0.8585], ["Sc", "1a", 0.5779, 0.7922, 0.3577], ["V", "1a", 0.9871, 0.4905, 0.48], ["O", "1a", 0.0852, 0.2147, 0.6775], ["O", "1a", 0.0848, 0.3888, 0.1969], ["O", "1a", 0.472, 0.8614, 0.6815], ["O", "1a", 0.4968, 0.106, 0.1851], ["O", "1a", 0.8098, 0.6931, 0.1898], ["O", "1a", 0.8282, 0.5911, 0.6726]], "relaxed_in": "r²SCAN+U (U = 1 eV on V)", "starting_structure": "a calculated one from the Alexandria database"}, "ground_state": {"method": "r²SCAN+U", "program": "dft", "energy_above_hull_meV_per_atom": 49, "magnetic_order": "ferromagnetic"}, "notes_on_the_results": {"notes": ["Where the gap without exact exchange is narrow or closed, as it is here, HSE06's electronic permittivity can be far off."]}, "run_times": {"this_property": ["HSE06 single point (10 atoms, 100 k-points, spin-polarised): 3.2 min on 16 vCPUs (AMD EPYC).", "HSE06 DFPT permittivity and Born charges with their ground state (10 atoms, 100 k-points, further k-points of its own for the field's response, spin-polarised): 5.5 min on 32 vCPUs (Intel Xeon).", "Together these used 3.8 vCPU-hours."]}}